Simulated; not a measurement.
{"fragment": "Ta(NH3)Cl4", "formula": "TaH3NCl4", "face": "ε-TaN(10-11)", "about": "Part of a network of reactions for the thermal atomic layer deposition of TaN on itself. The slab was cut from the crystal at rev-vdW-DF2's lattice (a = 5.210, c = 2.913 Å), and is 9.2 Å thick, with its lowest 58% of atoms held and N outermost. In rev-vdW-DF2 it had the lowest surface energy of 12 endings with the film's own formula, of 4 low-index faces that aren't polar, each in its smallest cell. In rev-vdW-DF2's tests of this slab with Cl, CO and an adatom, a finer k-mesh than the energies' moved an energy of adsorption by up to 0.02 eV (0.7%), a wider cell (where the site was the same) by 0.006 eV (0.3%), and more held layers by 0.03 eV (1.1%), where the percentages are of those energies' mean size. Vibrations are taken on a rigid slab, so by the reduced mass the stretch of a bond to one of its N, other than H's, can be a quarter or more too low. The film is taken to be this form of the crystal, though it may grow in another, or be amorphous.", "method": "Plane-wave PAW DFT. rev-vdW-DF2 made the structures and vibrations, from starts that learned potentials proposed, and r²SCAN+rVV10, optB88-vdW and RPBE are single points on those structures. optB88-vdW is close kin to rev-vdW-DF2, so their agreement shows little, and RPBE has no dispersion, so it binds large fragments too weakly. A star marks what is adsorbed. Each fragment is alone in its cell on a clean face, where a film that grows is crowded and rough. Energies are electronic, with no zero-point energy unless they say so. The slab is Ta48N48, with its lowest 56 atoms held, in a cell of 1.12 nm² by 27.5 Å, with a dipole correction. Its k-mesh is 2×2 shifted for structures and 3×3 shifted for energies, which are extrapolated from a Gaussian smearing of 0.2 eV. Each energy had a search for lower electronic states. rev-vdW-DF2's also tested for a magnet, and the other methods have spin only where it found one. Free molecules and solids were relaxed in rev-vdW-DF2 too, in cells and meshes of their own, and each method has one cutoff for them and the slab. Atoms count as bonded within 1.22 times the sum of their covalent radii plus 0.1 Å, and hollows of different stacking aren't told apart. Wavenumbers are with the slab held still, so by the reduced mass the stretch of a bond to one of its atoms is too low, by up to about half where that atom is much the lighter.", "search": "The learned potential PET-MAD relaxed 112 starts, which were made by docking it at random sites. It then tried 96 changes to the lowest. Another learned potential relaxed 144 more starts. DFT relaxed 5 of the proposed structures.", "known_errors": ["Against 9 binding energies of H, O and small molecules on Ru, Rh and Ir, derived from measurements, the mean absolute error was 0.33 eV (29% of the mean size) in rev-vdW-DF2, 0.49 (43%) in r²SCAN+rVV10, 0.33 (29%) in optB88-vdW and 0.29 (25%) in RPBE. In rev-vdW-DF2, all of them were too strong. RPBE's error is mostly that of NH₃ and two alkanes, which it binds too weakly or not at all. In rev-vdW-DF2, 7 differences between them of over 0.2 eV (0.61 on average) were 25% off, and 100% had the right sign. So rev-vdW-DF2 missed our pass mark (0.2 eV and 25%, with differences under 50% off and 85% right in sign). Trends between faces are barely tested. No measured case had a halogen, a precursor or a large ligand, or was on Mo or a compound.", "In all 26 whole reactions that were checked against tabulated enthalpies (of metal halides, carbonyls and RuO₄), all four methods put the way from the gaseous precursor to the film too far uphill, by a mean 1.6 to 1.9 eV a molecule (47% to 57% of the mean size). Their spread doesn't show this error, and how it's shared among the steps is unknown.", "A random 75 early fragments were searched again, about three times as hard and from another seed. In rev-vdW-DF2 that found a state over 0.1 eV lower (3% of a mean formation energy) in 6 of them, by at most 0.8 eV. The larger ones among them had had about 50 to 65 starts on PET-MAD, where later ones have 112."], "first_starts_that_became_something_else_on_PET-MAD": {"Ta(NH3)Cl3* + Cl*": 67, "Ta(NH3)Cl2* + 2 Cl*": 3, "TaCl4* + NH3*": 3}, "formation_energy_eV": {"reaction": "Ta(solid) + 4 HCl(g) + NH3(g) → Ta(NH3)Cl4* + 2 H2(g)", "rev-vdW-DF2": -8.23, "r²SCAN+rVV10": -8.85, "optB88-vdW": -8.62, "RPBE": -6.1, "range": "2.75 eV, 35% of their mean size (0.62 eV without RPBE)", "signs": "agree"}, "in_rev-vdW-DF2": {"bonded": "Ta to 1 N and 4 Ta; Cl to 1 Ta (×3)", "bonds_to_the_slab_Å": {"Ta1–N(s)": [2.13], "Ta1–Ta(s)": [2.92, 3.02, 3.46, 3.59], "Cl2–Ta(s)": [2.46], "Cl4–Ta(s)": [2.53], "Cl5–Ta(s)": [2.52]}, "own_bonds_Å": {"Ta1–Cl2": 2.63, "Ta1–Cl3": 2.42, "Ta1–Cl4": 2.54, "Ta1–Cl5": 2.52, "Ta1–N6": 2.33, "N6–H7": 1.02, "N6–H8": 1.02, "N6–H9": 1.02}, "bader_charge_e": -0.71, "bader_charges_e": {"Ta1": 1.68, "Cl2": -0.64, "Cl3": -0.63, "Cl4": -0.62, "Cl5": -0.62, "N6": -1.05, "H7": 0.4, "H8": 0.39, "H9": 0.38}, "work_function_eV": {"clean": 4.28, "with_it": 3.64}, "d_band_centre_of_the_bonded_atoms_when_clean_eV": 0.9, "largest_move_of_a_slab_atom_Å": 0.2, "wavenumbers_cm-1": "55 60 70 78 102 119 135 147 156 168 189 204 221 238 255 266 273 286 347 636 648 1194 1583 1600 3330 3444 3449", "poses_and_their_eV_above_it_on_the_structures_mesh": [["Ta to 1 N and 4 Ta; Cl to 1 Ta (×3)", 0.0], ["Ta to 1 N and 2 Ta; Cl to 1 Ta; Cl to 2 Ta", 0.06], ["Ta to 1 N and 2 Ta; Cl to 2 Ta; Cl to 1 Ta", 0.12], ["Ta to 1 N and 4 Ta; Cl to 1 Ta (×3)", 0.2]], "structure_Å": "Ta1 0.00 0.00 1.51; Cl2 -0.62 2.52 1.96; Cl3 2.20 0.57 2.32; Cl4 -2.52 0.01 1.80; Cl5 -0.55 -2.41 2.00; N6 -0.32 0.18 3.81; H7 0.41 0.77 4.20; H8 -1.24 0.57 4.05; H9 -0.25 -0.75 4.25; Ta(s) 0.76 0.46 -1.28; Ta(s) -2.64 0.37 -0.71; Ta(s) -0.50 -2.18 -0.51; Ta(s) -0.45 2.98 -0.46; N(s) 1.16 -1.08 0.09"}, "doubts": ["Some of these results are doubtful; see the notes after them."], "notes_on_the_results": {"doubts": ["In DFT 1 of its 5 starts didn't stay whole, and the lowest of those became Ta(NH3)Cl3* + Cl*, so this minimum may be a high and short-lived one, whose energy is no guide to how strongly the face binds it."]}, "run_times": ["a search for a fragment's poses with the learned potential PET-MAD (105 atoms): 951 s on 16 vCPUs (Intel Xeon).", "relaxations with a learned potential, and not DFT (105 atoms): 31 s on one shared H100.", "rev-vdW-DF2 relaxation of a slab, 6 runs (96 to 105 atoms): 72 to 2,204 s each on 16 vCPUs (AMD EPYC, Intel Xeon).", "rev-vdW-DF2 single point on a slab, with a search for lower electronic states, 4 runs (96 to 105 atoms): 88 to 1,107 s each on 16 vCPUs (AMD EPYC, Intel Xeon).", "r²SCAN+rVV10 single point on a slab, with a search for lower electronic states, 2 runs (96 to 105 atoms): 280 to 297 s each on 16 vCPUs (AMD EPYC).", "optB88-vdW single point on a slab, with a search for lower electronic states, 2 runs (96 to 105 atoms): 118 to 127 s each on 16 vCPUs (AMD EPYC, Intel Xeon).", "RPBE single point on a slab, with a search for lower electronic states, 2 runs (96 to 105 atoms): 86 to 103 s each on 16 vCPUs (AMD EPYC, Intel Xeon).", "rev-vdW-DF2 force constants of an adsorbate by finite differences in the DFT code, 2 runs (105 atoms): 770 to 2,029 s each on 16 vCPUs (AMD EPYC, Intel Xeon)."]}